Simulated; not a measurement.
{"formula": "Sr2Ir3O8", "space_group": "C2/m", "property": "band gap", "method": {"name": "HSE06, without phonons or spin–orbit coupling", "program": "The DFT code (and the DFT code for the ground state's spin–orbit coupling)", "known_error": "In our one test on a magnet of a 4d or 5d metal HSE06's gap was about 2 eV wider than the measured one, and in 44 magnetic insulators of 3d metals it missed by 0.7 eV on average."}, "notes": ["Whether the gap is direct is judged in the zone of the magnetic cell, which is twice as large as the crystal's primitive cell and folds its bands.", "HSE06 with spin–orbit coupling isn't set up here for magnets.", "Spin–orbit coupling, which is left out, may change this gap.", "An atomic sphere holds only a third to three quarters of a 4d or 5d ion's spin.", "The remaining notes are on the crystal's structure and ground state.", "The ground state's two gaps alone don't show whether spin–orbit coupling has inverted the bands.", "The magnetic orders were compared without spin–orbit coupling, which is strong on Ir, and can change which is lowest.", "r²SCAN can choose the wrong magnetic order, or give one to a crystal that really has none."], "caution": "Some of these results are doubtful; see the notes after them.", "structure": {"cell": {"a": 11.358, "b": 6.361, "c": 5.391, "beta": 110.76}, "sites": [["Sr", "4i", 0.2801, 0, 0.8325], ["Ir", "2a", 0, 0, 0], ["Ir", "4h", 0, 0.2546, 0.5], ["O", "4i", 0.0918, 0, 0.4088], ["O", "4i", 0.4013, 0, 0.5409], ["O", "8j", 0.097, 0.2189, 0.8868]], "relaxed_in": "r²SCAN", "starting_structure": "a calculated one from the Alexandria database"}, "values": {"band_gap_eV": 1.43, "gap_type": "indirect", "least_direct_gap_eV": 1.52, "band_gap_with_spin_orbit_eV": null, "sizes_of_the_largest_moments_within_atomic_spheres_μB": {"Ir": 0.46, "O": 0.17}}, "ground_state": {"method": "r²SCAN", "program": "The DFT code, and the DFT code for spin–orbit coupling, in r²SCAN's locally collinear form", "energy_above_hull_meV_per_atom": 27, "band_gap_eV": 0.23, "band_gap_with_spin_orbit_eV": 0.3, "magnetic_order": "antiferromagnetic"}, "notes_on_the_results": {"notes": ["HSE06 can hold up moments and open a false gap in a compound of a 4d or 5d metal that is really a metal, as many ruthenates and molybdates are.", "The remaining notes are on the crystal's structure and ground state.", "In its magnetic order, a distortion strains the crystal by up to 0.9% and shifts atoms by up to 0.04 Å, which is averaged out in the structure that is given.", "The two runs' gaps are 0.30 eV with the coupling and 0.25 eV without it. The gap with the coupling is given as it stands, so its difference from the ground state's own gap includes the change of PAW data. With the coupling, single spins ended up to 84° from their starting order and axis, so its changes include that.", "With spin–orbit coupling, Ir's spin density can point many ways within each atom, and r²SCAN has no unique form for that. The run with it takes the locally collinear form, which follows the spin's direction at each point. The gap and Ir's spin can depend strongly on that choice, and on the code. The projected form, which is the DFT code's default and takes only the spin along one axis, tends to give narrower gaps, and the multicollinear form wider ones. None is known to be the most accurate."]}, "run_times": {"this_property": ["HSE06 single point with band energies, 2 runs (26 atoms, 24 k-points, spin-polarised): 74 s (bands at 6 k-points) and 88 s (bands at 7 k-points) on 16 vCPUs (AMD EPYC)."]}}